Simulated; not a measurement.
{"formula": "RbNdIn2I6", "space_group": "R3", "property": "band gap", "method": {"name": "HSE06, without phonons or spin–orbit coupling", "program": "our DFT code", "known_error": "In our tests on six semiconductors with 4f electrons in the core, HSE06's gap was narrower than the measured one, mostly an edge of absorption, by 0.35 eV on average and by up to 0.6."}, "notes": ["Spin–orbit coupling, which is left out, may narrow this gap.", "In our tests on 207 iodides, it took 0.2 eV off the gap in the median, and up to 0.5.", "Real 4f levels can lie within the gap, and absorb light below it.", "The gap with spin–orbit coupling isn't calculated, since our PAW files with 4f electrons in the core are only scalar-relativistic.", "Coordinates of k are in the reciprocal axes of the conventional cell.", "The remaining notes are on the crystal's structure and ground state.", "Nd is calculated as trivalent, with its 4f electrons held in the core, so their moment and levels are left out. Its PAW file is pslibrary's, regenerated with an added f projector that was set by agreement with VASP."], "caution": "The crystal's structure or ground state is in some doubt; see the notes after the results.", "structure": {"cell": {"a": 8.675, "c": 21.574}, "sites": [["Rb", "3a", 0, 0, 0], ["Nd", "3a", 0, 0, 0.479], ["In", "3a", 0, 0, 0.2757], ["In", "3a", 0, 0, 0.7963], ["I", "9b", 0.0146, 0.3885, 0.2236], ["I", "9b", 0.0329, 0.7372, 0.3864]], "relaxed_in": "r²SCAN+rVV10", "starting_structure": "a calculated one from the Alexandria database"}, "values": {"band_gap_eV": 2.87, "gap_type": "indirect", "valence_top_at": "Γ", "conduction_bottom_at": "zone-boundary point k = (0.5, 0, 0.5)", "least_direct_gap_eV": 2.96, "least_direct_gap_at": "Γ", "band_gap_with_spin_orbit_eV": null}, "ground_state": {"method": "r²SCAN+rVV10", "program": "our DFT code", "energy_above_hull_meV_per_atom": 78, "band_gap_eV": 2.43, "magnetic_order_without_4f_moments": "none"}, "notes_on_the_results": {"notes": ["The remaining notes are on the crystal's structure and ground state.", "The crystal's relaxation moved far from the starting structure."]}, "run_times": {"this_property": ["Our DFT code, HSE06 single point with band energies (10 atoms, 3×3×3 k-mesh, bands at 3 k-points): 2.6 min on 16 vCPUs (Intel Xeon)."]}}